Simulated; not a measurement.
{"formula": "C13H20Cl2N2Ru", "space_group": "Cc", "property": "band gap", "method": {"name": "HSE06, without phonons or spin–orbit coupling, but for the values that name the coupling", "program": "dft", "known_error": ""}, "notes": ["If this gap lies between the filled and the empty d levels of Ru, excitations within that shell can absorb light far below it.", "Coordinates of k are in the reciprocal axes of the conventional cell."], "values": {"band_gap_eV": 4.0, "gap_type": "direct", "valence_top_at": "zone-boundary point k = (0.5, 0.5, 0)", "conduction_bottom_at": "zone-boundary point k = (0.5, 0.5, 0)", "least_direct_gap_eV": 4.0, "band_gap_with_spin_orbit_eV": 3.99}, "structure": {"cell": {"a": 11.863, "b": 10.876, "c": 11.099, "beta": 93.6}, "sites": [["N", "4a", -0.0032, 0.0866, -0.0082], ["N", "4a", 0.0164, 0.1036, 0.5543], ["H", "4a", 0.0743, 0.1774, 0.1486], ["H", "4a", 0.0988, 0.0621, 0.7269], ["H", "4a", 0.1123, 0.3977, 0.1582], ["H", "4a", 0.118, 0.3335, 0.0119], ["H", "4a", 0.106, 0.4621, 0.4161], ["H", "4a", 0.2048, 0.4707, 0.7545], ["H", "4a", 0.19, 0.2522, 0.431], ["H", "4a", 0.2122, 0.0103, 0.9442], ["H", "4a", 0.2365, 0.1963, 0.583], ["H", "4a", 0.2414, 0.1538, 0.8772], ["H", "4a", 0.2878, 0.3368, 0.7397], ["H", "4a", 0.3273, 0.4759, 0.6715], ["H", "4a", 0.2948, 0.2987, 0.0292], ["H", "4a", 0.3327, 0.0274, 0.86], ["H", "4a", 0.34, 0.2458, 0.1824], ["H", "4a", 0.4286, 0.0365, 0.2005], ["H", "4a", 0.4203, 0.1695, 0.6043], ["H", "4a", 0.4248, 0.1038, 0.4585], ["H", "4a", 0.4398, 0.4357, 0.879], ["H", "4a", 0.4838, 0.3424, 0.4327], ["Ru", "4a", 0.0159, 0.3032, 0.5575], ["C", "4a", 0.0505, 0.0923, 0.1047], ["C", "4a", 0.0619, 0.0265, 0.643], ["C", "4a", 0.0827, 0.4082, 0.0637], ["C", "4a", 0.1169, 0.4696, 0.5137], ["C", "4a", 0.1918, 0.3869, 0.5764], ["C", "4a", 0.1952, 0.2675, 0.5278], ["C", "4a", 0.255, 0.4188, 0.6933], ["C", "4a", 0.2797, 0.0738, 0.9224], ["C", "4a", 0.3367, 0.2292, 0.0859], ["C", "4a", 0.3418, 0.1089, 0.0391], ["C", "4a", 0.4178, 0.0283, 0.1029], ["C", "4a", 0.4541, 0.0933, 0.5531], ["C", "4a", 0.478, 0.4676, 0.9638], ["Cl", "4a", 0.0417, 0.2851, 0.7762], ["Cl", "4a", 0.4894, 0.2107, 0.8413]], "relaxed_in": "r²SCAN+rVV10", "starting_structure": "a measured one from the Crystallography Open Database"}, "ground_state": {"method": "r²SCAN+rVV10", "program": "dft", "energy_above_hull_meV_per_atom": 188, "band_gap_eV": 2.65, "magnetic_order": "none"}, "notes_on_the_results": {"notes": ["The gap with spin–orbit coupling is HSE06's, less the 0.01 eV that the coupling takes from the gap in r²SCAN on this structure.", "The remaining notes are on the crystal's structure and ground state.", "Its volume ends 6% smaller than in the measured structure from which it began. The calculation leaves out thermal and zero-point expansion."]}, "run_times": {"this_property": ["HSE06 single point with band energies (76 atoms, 16 k-points, bands at 3 k-points): 69 s on 32 vCPUs (Intel Xeon).", "r²SCAN single point, 2 runs (76 atoms): 20 s (16 k-points) and 48 s (72 k-points) on 16 vCPUs (Intel Xeon).", "r²SCAN single point with band energies, 2 runs (76 atoms, 16 k-points): 47 s (bands at 32 k-points) and 62 s (bands at 60 k-points) on 16 vCPUs (Intel Xeon).", "r²SCAN+SOC single point with band energies (76 atoms, 16 k-points, with a search for the band edges over many further k-points): 4.9 min on 16 vCPUs (Intel Xeon).", "Together these used 2.7 vCPU-hours.", "Of these, the runs added for a study of the band edges with spin–orbit coupling (methods run: r²SCAN, r²SCAN+SOC) used 2.1 vCPU-hours.", "A calculation may also rest on runs that weren't added for it."]}}